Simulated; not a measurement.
{"conductor": "PtSi (MnP type)", "space_group": "Pnma (62)", "shape": "a free-standing wire along [100]", "atoms_in_the_bare_cut's_repeat": "Pt14Si14", "nominal_diameter_nm_at_r²SCAN's_lattice": 0.98, "series": ["The wires of PtSi (MnP type) along [100]"], "about": "The ballistic conductance counts the channels that are open along the current, with the atoms at rest. It's the most that this perfect periodic structure could pass, with ideal contacts, and isn't a resistivity: a real line conducts far less once it's longer than a mean free path, and roughness can scatter its surface's states most.", "method": "Plane-wave PAW DFT in VASP, in r²SCAN, PBEsol, RPBE and PBEsol+SOC, at 450 eV, with the datasets Si and Pt, about 11 Å of vacuum and no dipole correction. The structure is r²SCAN's, and in PBEsol and RPBE it's scaled evenly to that method's own bulk volume, without being relaxed again. PBEsol+SOC adds spin–orbit coupling to PBEsol's converged potential, without further self-consistency. The self-consistent run, which gives the work function, has a Gaussian smearing of 0.06 eV, and k-points that span 60 Å or more. In its fixed potential we took the bands and their slopes at 36 k-points in r²SCAN, on a mesh that is 3 times as fine near the Fermi level. Our own script then continued each level linearly across its cell of that mesh, found the chemical potential at 300 K, and averaged the number of open channels over the electrons' energies. The bulk's values are calculated likewise, along the same direction. The nominal diameter and cross-section are those of a cylinder that holds the conductor's atoms at the bulk's mean volume for an atom. The excess energy is at 0 K, over as much of the bulk crystal as its atoms make. 1 fΩ m² is 10⁻¹⁵ Ω m², and one quantum is 77.5 µS.", "structure_found_by": "Of the round cuts of about this diameter through the crystal, we took the one that breaks the fewest bonds for its girth and keeps near the formula, by a count of bonds and not by DFT. It keeps r²SCAN's bulk lattice along its axis, in the shortest repeat. PBEsol relaxed all its atoms, both as cut and from a shaken start with no symmetry. The shaken one ended no lower, to within 9 meV, so r²SCAN then relaxed the other. Longer repeats and other packings weren't searched, so it needn't be the lowest form, and a real wire might reconstruct or break up. r²SCAN's relaxation has 0.1 eV of smearing, and k-points that span 80 Å or more. With those it also tried a start with parallel moments and one with mixed signs. No moment of 0.1 μB stayed that lowers the cell by 3 meV, so the final runs start with no spin. r²SCAN was also searched again with its final run's settings, from parallel and mixed moments, and the lowest settled state is taken if it's over 3 meV lower, in that method alone and with no further relaxation.", "tests": "Our sums gave free electrons' exact conductance within 1% in one, two and three dimensions, but they can miscount at a node or a small gap, usually upwards, unless the mesh there is very fine. Several metals' bulk conductances are within about 1% of those that a second code, our DFT code, gave by another method, and CoSi's and CuAl2's within 3%. A finer mesh moved most tested bulks' by at most about 1%. In six wires, of Cu, Ru, Mo, NiAl, CoSi and NbAs, a cutoff of 600 eV, 5 Å more vacuum or denser k-points in the self-consistent run moved r²SCAN's conductance by at most 1.3%, its excess energy by 0.2% and its work function by 0.09 eV (2%). Two other settings matter more. ", "lab_check": "The conductance hasn't been checked against measurements. The work functions missed our check, on 24 clean faces of ten elements, in films of 1.5 nm or more, against Derry, Kern and Worth's recommended values (as arXiv:1902.07811 quotes them). On average r²SCAN's were 0.28 eV (5.9%) off, PBEsol's 0.20 eV (4.2%) and RPBE's 0.41 eV (8.7%), mostly too low, where our mark was 5%. Their changes between faces were 38 to 43% off, against a mark of 35%, though about 89% had the right sign.", "doubts": ["Some of these results are doubtful; see the notes after them."], "results": {"r²SCAN": {"ballistic_conductance_along": {"[100]": {"in_quanta_of_2e2_over_h": 3.11, "per_area_of_the_cross_section_per_fOhm_m2": 0.32, "the_bulk's_per_fOhm_m2": 0.456, "over_the_bulk's": 0.702, "quanta_with_the_chemical_potential_shifted_by_eV": {"-0.2": 3.96, "-0.1": 3.68, "+0.1": 3.3, "+0.2": 3.54}, "conductivity_over_the_bulk's_if_all_states_had_one_lifetime": 0.398}}, "density_of_states_at_the_chemical_potential_per_eV_and_atom_of_the_conductor": 0.231, "the_bulk's_density_of_states": 0.222, "work_function_eV": 4.84, "excess_energy_eV_per_atom": 0.555, "excess_energy_per_nominal_surface_J_m2": 1.44}, "PBEsol": {"lengths_scaled_by": 0.9954, "ballistic_conductance_along": {"[100]": {"in_quanta_of_2e2_over_h": 3.08, "per_area_of_the_cross_section_per_fOhm_m2": 0.32, "the_bulk's_per_fOhm_m2": 0.45, "over_the_bulk's": 0.712, "quanta_with_the_chemical_potential_shifted_by_eV": {"-0.2": 4.08, "-0.1": 3.71, "+0.1": 3.15, "+0.2": 3.98}, "conductivity_over_the_bulk's_if_all_states_had_one_lifetime": 0.403}}, "density_of_states_at_the_chemical_potential_per_eV_and_atom_of_the_conductor": 0.242, "the_bulk's_density_of_states": 0.233, "work_function_eV": 4.83, "excess_energy_eV_per_atom": 0.611, "excess_energy_per_nominal_surface_J_m2": 1.6}, "RPBE": {"lengths_scaled_by": 1.0107, "ballistic_conductance_along": {"[100]": {"in_quanta_of_2e2_over_h": 3.09, "per_area_of_the_cross_section_per_fOhm_m2": 0.311, "the_bulk's_per_fOhm_m2": 0.434, "over_the_bulk's": 0.717, "quanta_with_the_chemical_potential_shifted_by_eV": {"-0.2": 3.82, "-0.1": 3.86, "+0.1": 2.88, "+0.2": 4.24}, "conductivity_over_the_bulk's_if_all_states_had_one_lifetime": 0.399}}, "density_of_states_at_the_chemical_potential_per_eV_and_atom_of_the_conductor": 0.265, "the_bulk's_density_of_states": 0.243, "work_function_eV": 4.69, "excess_energy_eV_per_atom": 0.435, "excess_energy_per_nominal_surface_J_m2": 1.1}, "PBEsol+SOC": {"lengths_scaled_by": 0.9954, "ballistic_conductance_along": {"[100]": {"in_quanta_of_2e2_over_h": 3.06, "per_area_of_the_cross_section_per_fOhm_m2": 0.318, "the_bulk's_per_fOhm_m2": 0.451, "over_the_bulk's": 0.706, "quanta_with_the_chemical_potential_shifted_by_eV": {"-0.2": 3.72, "-0.1": 3.1, "+0.1": 3.04, "+0.2": 3.39}, "conductivity_over_the_bulk's_if_all_states_had_one_lifetime": 0.372}}, "density_of_states_at_the_chemical_potential_per_eV_and_atom_of_the_conductor": 0.273, "the_bulk's_density_of_states": 0.242}}, "agreement_on_the_conductance_per_area": {"[100]": {"range_across_methods_as_percent_of_their_mean": 3, "it_is": "below the bulk's in every method"}}, "inside_the_wire": {"about": "In r²SCAN. The shares of the conductance along [100] weigh each state by its projections on the atoms' spheres, which favour d orbitals.", "a_bond_joins_atoms_of_the_ideal_cut_within_A": 2.9, "percent_of_the_bulk's_bonds_lost": 21, "mean_change_in_a_bond's_length_percent": -1.6, "widest_distance_across_between_nuclei_A": 9.0, "percent_of_atoms_that_lost_a_bond": 71, "percent_of_the_conductance_on_those": 80}, "structure_in_r²SCAN": {"repeat_A": [[5.6158, 0.0, 0.0]], "currents'_directions": {"[100]": [1.0, 0.0, 0.0]}, "atoms_A": [["Pt", -0.237, 5.225, 9.551], ["Pt", 2.544, 5.225, 9.288], ["Si", 4.3, 5.225, 7.402], ["Si", 1.71, 3.291, 8.171], ["Si", 1.71, 7.159, 8.171], ["Si", 4.464, 3.316, 10.626], ["Si", 4.464, 7.134, 10.626], ["Si", 1.598, 5.225, 11.576], ["Pt", -0.085, 3.277, 6.614], ["Pt", -0.085, 7.173, 6.614], ["Pt", 2.819, 3.813, 6.076], ["Pt", 2.819, 6.637, 6.076], ["Si", 0.901, 5.225, 5.495], ["Pt", 0.009, 8.495, 9.131], ["Pt", 0.009, 1.955, 9.131], ["Pt", 2.807, 3.329, 12.276], ["Pt", 2.807, 7.121, 12.276], ["Pt", 2.815, 8.53, 9.695], ["Pt", 2.815, 1.92, 9.695], ["Si", 3.803, 8.632, 7.482], ["Si", 3.803, 1.818, 7.482], ["Pt", 0.025, 3.753, 12.591], ["Pt", 0.025, 6.697, 12.591], ["Si", 1.027, 8.519, 11.335], ["Si", 1.027, 1.931, 11.335], ["Si", 3.825, 5.225, 13.337], ["Si", 4.66, 3.979, 4.378], ["Si", 4.66, 6.471, 4.378]]}, "notes_on_the_results": {"doubts": ["An atom moved by 0.6 Å from the ideal cut, so this has partly rebuilt itself, and may no longer have the named faces or the crystal's packing."]}, "run_times": ["r²SCAN relaxation of a bulk crystal, in VASP, 2 runs (8 atoms): 146 to 396 s each on 16 vCPUs (AMD EPYC).", "r²SCAN bands of a bulk crystal, in VASP (8 atoms): 696 s on 32 vCPUs (AMD EPYC).", "PBEsol relaxation of a bulk crystal, in VASP, 2 runs (8 atoms): 35 to 185 s each on 16 vCPUs (Intel Xeon).", "PBEsol bands of a bulk crystal, in VASP (8 atoms): 383 s on 32 vCPUs (Intel Xeon).", "RPBE relaxation of a bulk crystal, in VASP, 2 runs (8 atoms): 37 to 181 s each on 16 vCPUs (AMD EPYC, Intel Xeon).", "RPBE bands of a bulk crystal, in VASP (8 atoms): 431 s on 32 vCPUs (AMD EPYC).", "PBEsol bands with spin–orbit coupling of a bulk crystal, in VASP (8 atoms): 1,578 s on 32 vCPUs (AMD EPYC).", "PBEsol relaxation of a wire, in VASP, 2 runs (28 atoms): 915 to 1,179 s each on 32 vCPUs (AMD EPYC).", "r²SCAN relaxation of a wire, in VASP (28 atoms): 1,252 s on 32 vCPUs (AMD EPYC).", "r²SCAN single point of a wire, in VASP, 4 runs (28 atoms): 881 to 1,599 s each on 32 vCPUs (AMD EPYC).", "r²SCAN bands of a wire, in VASP (28 atoms): 1,541 s on 32 vCPUs (AMD EPYC).", "r²SCAN single point of a bulk crystal, in VASP (8 atoms): 249 s on 16 vCPUs (AMD EPYC).", "PBEsol bands of a wire, in VASP (28 atoms): 1,136 s on 32 vCPUs (AMD EPYC).", "PBEsol single point of a bulk crystal, in VASP (8 atoms): 120 s on 16 vCPUs (AMD EPYC).", "RPBE bands of a wire, in VASP (28 atoms): 755 s on 32 vCPUs (AMD EPYC).", "RPBE single point of a bulk crystal, in VASP (8 atoms): 111 s on 16 vCPUs (AMD EPYC).", "PBEsol bands with spin–orbit coupling of a wire, in VASP (28 atoms): 3,364 s on 32 vCPUs (AMD EPYC)."]}